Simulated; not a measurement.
{"formula": "CoMnFeS4", "space_group": "P4_122", "property": "band gap", "method": {"name": "HSE06, without phonons or spin–orbit coupling", "program": "dft", "known_error": "In our tests HSE06 and r²SCAN disagreed on which magnets are half-metals, as on Co₂MnSi and Co₂FeSi, and we have no test of one spin's gap against measurement."}, "notes": ["HSE06 exaggerates a metal's splitting of the spins, and can make a half-metal of one that really has no such gap, or no moments.", "The calculation keeps the crystal's symmetry, so it could miss a gap that needs orbitals or charges to order, or atoms to pair.", "The remaining notes are on the crystal's structure and ground state.", "Without a U, r²SCAN can turn an insulating sulfide or selenide with moments into a metal, as r²SCAN did GaV₄S₈ in our tests, though most such metals had no gap in HSE06 either.", "r²SCAN can give a metal moments that are too large, or that the real one lacks, and can choose the wrong order."], "values": {"band_gap_eV": 0.0, "gap_of_one_spin_eV": 0.72}, "structure": {"cell": {"a": 6.972, "c": 9.841}, "sites": [["Co", "4c", 0.2477, 0.2477, 0.375], ["Mn", "4a", 0, 0.2536, 0], ["Fe", "4b", 0.5, 0.2539, 0], ["S", "8d", 0.0121, 0.25, 0.7537], ["S", "8d", 0.2503, 0.4948, 0.9962]], "relaxed_in": "r²SCAN", "starting_structure": "a calculated one from the Open Quantum Materials Database"}, "ground_state": {"method": "r²SCAN", "program": "dft", "energy_above_hull_meV_per_atom": 60, "band_gap_eV": 0.0, "magnetic_order": "ferrimagnetic"}, "notes_on_the_results": {"notes": ["It is a half-metal in HSE06: the minority spin has a gap of 0.72 eV, with the Fermi level about 0.4 eV above the gap's lower edge.", "In r²SCAN it isn't a half-metal."]}, "run_times": {"this_property": ["HSE06 single point with band energies, 2 runs (28 atoms, 32 k-points, bands at 7 k-points, spin-polarised): 2.3 to 2.4 min each on 32 vCPUs (AMD EPYC).", "PBEsol+U single point, 6 runs (28 atoms, 8 k-points, spin-polarised): 16 to 24 s each on 4 vCPUs (AMD EPYC), summing to 2.0 min.", "PBEsol+U search for the lowest filling of the orbitals (28 atoms, 8 k-points, spin-polarised, light settings): 86 s on 4 vCPUs (AMD EPYC).", "Together these used 2.8 vCPU-hours."]}}